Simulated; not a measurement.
{"formula": "BPO4", "space_group": "I-4", "property": "relaxed structure and ground state", "method": {"name": "r²SCAN+D3", "program": "dft", "in_general": "The crystal is relaxed with density functional theory in a plane-wave PAW code, using r²SCAN+D3, with spin. That is r²SCAN, a meta-GGA functional, with the D3(BJ) correction for dispersion forces. DFT starts from a learned potential's guess (PET-MAD or PET-OMat) where that lies near the starting structure, and from the starting structure too where the guess goes far. A few collinear magnetic orders are tried wherever a moment survives, and the relaxation keeps the starting symmetry unless such an order lowers it. All this is at 0 K, for perfectly ordered crystals, without zero-point energy, spin–orbit coupling or a Hubbard U. D3 adds an attraction between pairs of atoms, whose strength goes by their elements and their numbers of neighbours. It is used with Becke–Johnson damping and without its three-body term. D4 has one, but its pair terms differ too, since they depend on charges and have other fitted numbers. In the binding between layers, chains or molecules, that difference outweighed the triples in about half of 38 crystals that we compared. For some elements the pairs' strength can change abruptly with the number of neighbours, which put steps of up to 75 meV per atom in the energies of their measured crystals as we scaled the cells. Such steps turned up with Cr, Mn, Fe, Co, Ni, Ge, Mo, Tc, Ru, Pd, In, Sn, W, Re, Tl and Pb, though seldom with some of them."}, "values": {"volume_Å3_per_atom": 10.33, "density_g_per_cm3": 2.83, "formation_energy_eV_per_atom": -2.499, "band_gap_eV": 8.33, "least_direct_gap_eV": 8.59, "magnetic_order": "none"}, "structure": {"cell": {"a": 4.317, "c": 6.654}, "sites": [["B", "2a", 0, 0, 0], ["P", "2c", 0, 0.5, 0.25], ["O", "8g", 0.143, 0.2412, 0.1231]], "relaxed_in": "r²SCAN+D3", "starting_structure": "a measured one from the Crystallography Open Database", "before_relaxation": {"space_group": "I-4", "cell": {"a": 4.332, "c": 6.64}, "sites": [["B", "2a", 0, 0, 0], ["P", "2c", 0, 0.5, 0.25], ["O", "8g", 0.138, 0.24, 0.119]]}}, "measured": ["Measured at an unlisted temperature: a = 4.332 Å and c = 6.640 Å (Zeitschrift für Physikalische Chemie, Abteilung B: Chemie der Elementarprozesse, Aufbau der Materie 24, 215, 1934; COD 1010299). Cells that old were often given in kX units, and so may be 0.2% too short. The relaxed volume is 0.5% smaller. In the measured cell, the relaxed fractional coordinates put every atom within 0.04 Å of its measured place."], "notes_on_the_results": {"notes": ["Relaxed BPO₄: space group I-4, 6 atoms in the primitive cell, 10.33 Å³ per atom, 2.83 g/cm³", "Neighbours: B has 4 O at 1.46 Å. P has 4 O at 1.53 Å. O has 1 B at 1.46 Å and 1 P at 1.53 Å (B–O–P 131°).", "Formation energy: −2.499 eV per atom, from α-rhombohedral B (space group R-3m), black P (space group Cmce; measured enthalpies usually start from red P or else from white P, which lies higher) and O₂ molecules.", "Magnetism: no moments survive from a start with parallel spins.", "Band gap (r²SCAN+D3): 8.33 eV, indirect, from the zone-boundary point k = (0, 0, 1) to Γ. The least direct gap is 8.59 eV, at Γ. Here k is in the reciprocal axes of the conventional cell."]}, "run_times": {"this_calculation": ["r²SCAN+D3 single point, 2 runs (6 atoms): 5 s (576 k-points) and 13 s (144 k-points, spin-polarised) on 4 vCPUs (AMD EPYC).", "r²SCAN+D3 relaxation (6 atoms, 144 k-points, 6 steps): 13 s on 4 vCPUs (AMD EPYC).", "r²SCAN+D3 single point with band energies, 3 runs (6 atoms, 144 k-points): from 3 s (bands at 28 k-points) to 8 s (bands at 126 k-points) on 4 vCPUs (AMD EPYC), summing to 14 s.", "s-dftd3, D3 dispersion energies at several volumes (6 atoms): 1 s on 4 vCPUs (AMD EPYC).", "Together these used 3.1 vCPU-minutes."]}}